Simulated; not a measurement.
{"formula": "La4CoCu3", "space_group": "P4/mmm", "property": "magnetic ground state among collinear orders", "method": {"name": "r²SCAN", "program": "dft", "known_error": "On metals of V to Ni other than oxides and halides in our tests, it told rightly whether a magnet has a net moment or is an antiferromagnet in 82 of 96, made strong magnets' net moments 14% too large on average, and gave moments to 13 of 22 that have no magnetic order. Its competing phases and elements may have used any of our builds. Put on one zero, their energies agreed within 0.13 meV per atom in nine of ten, but about one magnetic run in fifty ended in another state."}, "notes": ["The moments are spins alone, and a site's is that within a sphere whose radius is about 0.4 of its atom's shortest bond.", "A label such as La1 counts that element's sites, in the structure's order.", "r²SCAN puts the magnetic metals Cr, Fe and Co too low in energy beside many of their compounds, so one that has been made can seem unstable, most of all where that element is among its competing phases.", "Plain r²SCAN's moments in the antiferromagnetic metals that we tested were about right where the measured ones are large, but 1 to 2 μB too high where those are about 2 μB or less. Plain r²SCAN also gives moments, small or large, to many metals that have no magnetic order."], "caution": "Some of these results are doubtful; see the notes after them.", "values": {"magnetic_order": "antiferromagnetic", "kind_of_order_is_decided_in_this_method": true, "net_moment_μB_per_formula_unit": 0.0, "site_moments_μB": {"La1": [0.16, -0.16], "Co": [1.56, -1.56]}, "list_of_orders": [{"order": "the ground state's order (spins opposed in none of the Co–Co pairs at 3.62 Å and all at 14.63 Å)", "energy_meV_per_magnetic_atom": -10.9}, {"order": "parallel spins", "energy_meV_per_magnetic_atom": 0}, {"order": "spins opposed in half of the Co–Co pairs at 3.62 Å and all at 14.63 Å", "energy_meV_per_magnetic_atom": 89}, {"order": "spins opposed in half of the Co–Co pairs at 3.62 Å and none at 14.63 Å", "energy_meV_per_magnetic_atom": 93}, {"order": "spins opposed in all of the Co–Co pairs at 3.62 Å and all at 14.63 Å", "energy_meV_per_magnetic_atom": 198}]}, "structure": {"cell": {"a": 3.615, "c": 14.633}, "sites": [["La", "2g", 0, 0, 0.12], ["La", "2g", 0, 0, 0.3742], ["Co", "1c", 0.5, 0.5, 0], ["Cu", "1d", 0.5, 0.5, 0.5], ["Cu", "2h", 0.5, 0.5, 0.2486]], "relaxed_in": "r²SCAN", "starting_structure": "a guess, made by putting other elements into a known structure and scaling its cell"}, "ground_state": {"method": "r²SCAN", "program": "dft", "energy_above_hull_meV_per_atom": 72}, "notes_on_the_results": {"notes": ["By their coarse meshes of k-points, the list's energies can be several meV off.", "Another structure of this formula, one from Alexandria in space group Pmm2, lies 16 meV per atom below the crystal.", "Spins are parallel out to 14.46 Å, and opposed in all of the Co–Co pairs at 14.63 Å and in none at 14.91 Å. The spins form alternating (001) layers, 14.6 Å apart.", "This is the lowest state found from seven collinear starts. The list's distances and energies, per Co, are from rougher runs with fewer k-points, on the structure relaxed from parallel spins. With the full k-points, and relaxed only where that promised a gain, this state lies 6.0 meV per Co below parallel spins. Relaxing this order promised next to no gain, so its structure is the one to which the parallel start relaxed. The list leaves out further states, from +200 up."]}}